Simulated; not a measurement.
{"formula": "CsBaVF6", "space_group": "Imma", "property": "refractive index and optical absorption", "method": {"name": "r²SCAN+U by independent particles, moved to HSE06's gap, without excitons, local fields, phonons or spin–orbit coupling", "program": "dft", "known_error": "We have no test on magnets, and in our tests on 54 other crystals with direct gaps over 1.2 eV, it missed the refractive index measured below the gap by 3% on average."}, "notes": ["In a magnet one shift for all transitions is crude, and those within an ion's own shell, which colour many such crystals, are missing.", "The onsets share the error of HSE06's gap. In our tests on 44 magnetic insulators of 3d metals, HSE06 missed the measured gap, mostly an edge of absorption, by 0.7 eV on average, and was usually too wide.", "Coordinates of k are in the reciprocal axes of the conventional cell.", "The remaining notes are on the crystal's structure and ground state.", "In our tests on five chlorides and bromides, the gap in r²SCAN with a U was up to 1.5 eV too narrow. We have tested no fluoride, whose gap may be several eV too narrow.", "r²SCAN+U can choose the wrong magnetic order, or give one to a crystal that really has none."], "caution": "Some of these results are doubtful; see the notes after them.", "structure": {"cell": {"a": 7.702, "b": 8.46, "c": 10.516}, "sites": [["Cs", "4e", 0, 0.25, 0.5932], ["Ba", "4a", 0, 0, 0], ["V", "4c", 0.25, 0.25, 0.25], ["F", "4e", 0, 0.25, 0.1868], ["F", "4e", 0, 0.25, 0.8711], ["F", "16j", 0.211, 0.0902, 0.3753]], "relaxed_in": "r²SCAN+U (U = 1 eV on V)", "starting_structure": "a calculated one from the Alexandria database"}, "values": {"refractive_index_at_long_wavelengths": 1.49, "electronic_permittivity": 2.22, "refractive_index_at_589_nm": 1.5, "refractive_index_at_589_nm_by_polarisation": {"along a": 1.47, "along b": 1.51, "along c": 1.51}, "birefringence_at_long_wavelengths": 0.037, "birefringence_at_589_nm": 0.039, "abbe_number": 78, "onset_of_direct_absorption_at_1_per_μm_eV": 6.29, "onset_above_band_gap_eV": 2.46, "onset_of_direct_absorption_at_10_per_μm_eV": 7.44, "direct_absorption_at_589_nm_per_μm": 0, "efficiency_of_an_ideal_solar_cell_0.5_μm_thick_by_direct_absorption_percent": 0.0}, "ground_state": {"method": "r²SCAN+U", "program": "dft", "energy_above_hull_meV_per_atom": 22, "magnetic_order": "antiferromagnetic"}, "notes_on_the_results": {"notes": ["Every transition is moved up by 1.75 eV, which makes the least direct gap 3.84 eV, as in HSE06. That is also its band gap, to within 0.02 eV.", "The transition across r²SCAN+U's least direct gap, at the zone-boundary point k = (0, 0, 1), is forbidden or nearly so: its Kane energy 2|p|²/m is under 0.01 eV. No transition at that point up to 3.0 eV higher has a mean Kane energy of 1 eV.", "Direct absorption that is under 1 per μm, but can still matter in a thick piece, begins at the least direct gap of 3.84 eV.", "Some polarisation reaches 1 per μm at 5.87 eV, but from 5.92 to 6.27 eV none does, and only at 6.95 eV do they all. By axis, it is first reached at 5.87 eV along a, 6.94 eV along b and 6.62 eV along c. In between, the strongest absorption falls back to 0.05 per μm, at 6.47 eV.", "Up to 11 eV, the mean ε₂, smoothed by 0.1 eV, has 5 peaks, of which the lowest in energy and the most prominent are 0.85 at 7.6 eV, 0.69 at 8.8 eV, 1.2 at 9.5 eV and 1.8 at 10.3 eV.", "A weaker band lies below the main absorption, and the onset at 1 per μm may be either's."]}, "run_times": {"this_property": ["HSE06 single point with band energies (18 atoms, 3×3×3 k-mesh, bands at 5 k-points, spin-polarised): 75 s on 16 vCPUs (Intel Xeon).", "r²SCAN+U single point with independent-particle optics (18 atoms, 5×5×5 k-mesh, 161 bands, k·p interpolation between the k-points, spin-polarised): 62 s on 16 vCPUs (AMD EPYC).", "r²SCAN+U single point with independent-particle optics (18 atoms, 5×5×5 k-mesh, 1 k-point for the optics, 49 empty bands, spin-polarised): 23 s on 16 vCPUs (AMD EPYC).", "Together these used 43 vCPU-minutes."]}}